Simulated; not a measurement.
{"formula": "NaH", "space_group": "Fm-3m", "property": "relaxed structure and ground state", "method": {"name": "MS2", "program": "VASP 6.6.1", "in_general": "The crystal is relaxed with density functional theory in VASP, a plane-wave PAW code, using MS2, a meta-GGA functional, with spin. DFT starts from a learned potential's guess (PET-MAD or PET-OMat) where that lies near the starting structure, and from the starting structure too where the guess goes far. A few collinear magnetic orders are tried wherever a moment survives, and the relaxation keeps the starting symmetry unless such an order lowers it. All this is at 0 K, for perfectly ordered crystals, without zero-point energy, spin–orbit coupling, a Hubbard U or long-range dispersion forces. VASP gives the energies, forces and stresses, and our own optimiser moves the atoms and the cell, with the stress corrected for the finite cutoff. In our tests, runs on one structure settled in states up to 0.17 eV per atom apart, and volumes were up to 8% too small."}, "structure": {"cell": {"a": 4.77}, "sites": [["Na", "4a", 0, 0, 0], ["H", "4b", 0.5, 0.5, 0.5]], "relaxed_in": "MS2", "starting_structure": "a measured one from the Crystallography Open Database", "before_relaxation": {"space_group": "Fm-3m", "cell": {"a": 4.88}, "sites": [["Na", "4a", 0, 0, 0], ["H", "4b", 0.5, 0.5, 0.5]]}}, "values": {"volume_Å3_per_atom": 13.56, "density_g_per_cm3": 1.47, "formation_energy_eV_per_atom": -0.298, "band_gap_eV": 4.31, "least_direct_gap_eV": 5.15, "magnetic_order": "none"}, "measured": ["Measured at an unlisted temperature: a = 4.880 Å (Wyckoff, Crystal Structures, volume 1, 1963; COD 9008680). The relaxed volume is 6.6% smaller."], "notes_on_the_results": {"notes": ["Relaxed NaH: space group Fm-3m, 2 atoms in the primitive cell, 13.56 Å³ per atom, 1.47 g/cm³", "Neighbours: Na has 6 H at 2.38 Å [NaH₆ octahedron]. H has 6 Na at 2.38 Å. The shortest Na–Na distance is 3.37 Å.", "Formation energy: −0.298 eV per atom, from bcc Na (space group Im-3m) and H₂ molecules.", "Magnetism: no moments survive from a start with parallel spins.", "Band gap (MS2): 4.31 eV, indirect, from W to L. The least direct gap is 5.15 eV, at L."]}, "run_times": {"this_calculation": ["VASP, MS2 single point, 2 runs (2 atoms): 15 s (6×6×6 k-mesh, spin-polarised, light settings) and 17 s (9×9×9 k-mesh) on 4 vCPUs (AMD EPYC).", "The learned potential PET-OMat, finite-difference Hessian to precondition DFT's relaxation (2 atoms): 9 s on 4 vCPUs (AMD EPYC).", "VASP, MS2 relaxation (2 atoms, 6×6×6 k-mesh, 3 steps): 38 s on 4 vCPUs (AMD EPYC).", "VASP, MS2 single point with band energies (2 atoms, 7×7×7 k-mesh, bands at 80 k-points): 44 s on 4 vCPUs (Intel Xeon).", "Together these used 8.2 vCPU-minutes."]}}